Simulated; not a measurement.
{"formula": "V4Mn3Rh", "space_group": "P4/mmm", "property": "orbital make-up of the electronic states", "method": {"name": "r²SCAN, with Löwdin's projections of the states", "program": "our DFT code", "known_error": "In our tests on 61 crystals, our DFT code and VASP agreed within 0.05 eV on a centre and 1 point on a share nine times in ten, but another choice of orbitals often changes a share by 10 to 60% of itself, and typically moves a centre by 0.1 eV, or by 0.3 for an early metal's d and 0.7 for a metal's p."}, "notes": ["Our DFT code projects the states on free atoms' orbitals, made orthogonal by Löwdin's method, and our own script averages over energy, so counts and shares are approximate.", "A shell's centre is the mean energy of the middle 80% of its filled states, over all its element's atoms, and its marks are the means around their 10% and 90% points. Its count includes its share of the bonds, so a formally empty shell has one too.", "Energies are from the Fermi level, and states are counted down to −12 eV, or −17 for V 3d. A shell may have gaps between its marks, so its centre is a mean and needn't be a level. Weight in a distant band can pull a mark far out, and the centre too.", "Densities of states are of both spins, and are converged to about 5%, except beside narrow peaks and in dips. Those at the Fermi level are averaged over about 0.1 eV, so beside a steep edge they take in its tail.", "The rest of the states lies in shells that aren't named, such as most elements' outer s, or in no orbital, as between the atoms. Most metals' empty p shells aren't projected on, so their neighbours' counts and shares take in part of that weight.", "The remaining notes are on the crystal's structure and ground state.", "r²SCAN can give a metal moments that are too large, or that the real one lacks, and can choose the wrong order.", "r²SCAN's large moments on V made several metals' volumes over 5% too large in our tests."], "values": {"filled_shells": {"V 3d": {"electrons_per_atom": 3.9, "centre_eV": -2.11, "lower_mark_eV": -4.2, "upper_mark_eV": -0.5}, "Mn 3d": {"electrons_per_atom": 5.8, "centre_eV": -2.68, "lower_mark_eV": -4.0, "upper_mark_eV": -1.2}, "Rh 4d": {"electrons_per_atom": 8.3, "centre_eV": -3.74, "lower_mark_eV": -4.8, "upper_mark_eV": -1.8}}, "states_at_the_fermi_level_per_eV_per_atom": 0.85, "mean_states_per_eV_per_atom_in_ranges_from_the_fermi_level": {"−1.5 to 0 eV": 0.88, "−0.3 to 0 eV": 0.75, "0 to 0.3 eV": 0.83, "0 to 1.5 eV": 0.99}, "shares_at_the_fermi_level_percent": {"V 3d": 51, "Rh 4d": 17, "Mn 3d": 16, "the rest": 16}, "states_at_the_fermi_level_per_eV_per_atom_of_its_element": {"V 3d": 0.86, "Mn 3d": 0.37, "Rh 4d": 1.13}}, "structure": {"cell": {"a": 4.238, "c": 6.044}, "sites": [["V", "4i", 0, 0.5, 0.2465], ["Mn", "1a", 0, 0, 0], ["Mn", "1b", 0, 0, 0.5], ["Mn", "1c", 0.5, 0.5, 0], ["Rh", "1d", 0.5, 0.5, 0.5]], "relaxed_in": "r²SCAN", "starting_structure": "a calculated one from the Alexandria database"}, "ground_state": {"method": "r²SCAN", "program": "our DFT code", "energy_above_hull_meV_per_atom": 57, "magnetic_order": "ferrimagnetic"}, "notes_on_the_results": {"notes": ["Within 1.5 eV of the Fermi level the density of states, per eV and atom and averaged over about 0.1 eV, is highest (1.52) at the upper end of that range. Within 1.5 eV of the Fermi level it is lowest (0.46) at −0.55 eV."]}, "run_times": {"this_property": ["Our DFT code, r²SCAN single point with density of states (8 atoms, 486 k-points, 2,816-point k-mesh for the density of states, spin-polarised): 49 s on 16 vCPUs (Intel Xeon)."]}}